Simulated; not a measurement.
{"material": "A free film of α (corundum, R-3c) Al2O3 with (11-20) faces, 3 layers of cations thick, at its crystal's own lattice, bare", "series": ["A free film of α (corundum, R-3c) Al2O3 with (11-20) faces, at its crystal's own lattice, bare. What changes is the thickness.", "A free film of a compound in the phase α (corundum, R-3c) with (11-20) faces, 3 layers of cations thick, at its crystal's own lattice, bare. What changes is the compound."], "method": "Plane-wave PAW DFT in VASP 6.6.1, with static nuclei and a 600 eV cutoff, on a neutral periodic film of Al12O18 with 14 Å of vacuum and a dipole correction. It was cut from the crystal's r²SCAN+rVV10 structure (indexed on a cell of 4.750, 4.750 and 12.963 Å at 90.0°, 90.0° and 120.0°), with a face of 5.118 × 6.982 Å at 84.2°. Energies are on a 2×2 k-mesh that is shifted off Γ. Levels are on a 4×2 one with Γ, which can miss a band's edge, and so are HSE06's energies, as differences from r²SCAN+rVV10's. One-shot HSE06 is HSE06's energy and levels on r²SCAN+rVV10's orbitals, without self-consistency. There is no vibrational energy, substrate or electrode. The learned potential PET-MAD, with an electrostatic term of ours, relaxed 231 arrangements of a face on 1 cut between the layers of cations, with the inside held, and then 24 whole films. It also relaxed 8 starts made from the forms that like films take at another thickness or strain, in a smaller cell or in a like compound. With steps from PET-MAD, r²SCAN+rVV10 relaxed 2 structures, and this is the lowest that keeps the phase. The others ended -0.57 eV from it. No larger cell was searched, and no other phase unless this film or a like one fell into it. Every atom was free, with no symmetry. The other functionals' values are single points on that structure and on its crystal's. By our own marks, a film keeps its phase if at most a twentieth of its middle layers' bonds break, as few are new, and as vectors they lie within 0.35 Å of the crystal's on average. A bond that moves by over 1.2 Å counts as broken.", "known_errors": ["r²SCAN+rVV10's bare surface energies, as means over Wulff shapes, against 17 measured on oxides, nearly all by calorimetry on powders: 28% off on average (our mark is 25%), and 7 are too large in size; the changes between them are 79% off (mark 50%), and 37 of 49 go the right way. This missed our marks. The measurements disagree too: monoclinic ZrO2 has 3.45 J/m² by its heat of solution (Radha et al., 2009), and 1.93 by that of adsorbing water (Drazin and Castro, 2015).", "r²SCAN+rVV10's shifts of the outer atoms, against 18 from diffraction on TiO2, Al2O3, MgO and ZnO: 64% off on average (our mark is 40%), and 12 are too large in size; 16 of 18 have the right sign. This missed our marks.", "The crystals' ionisation energies in HSE06, one-shot or self-consistent, against 9 from photoemission on oxides and GaN: 7% off on average (our mark is 10%), and 3 are too large in size; the changes between them are 71% off (mark 50%), and 24 of 27 go the right way. This missed our marks.", "A search with twice the effort, from another seed, found a lower form, by over 0.02 J/m², in 0 of 40 bare films that keep their phase. The largest gain was 0.00 J/m², or 0% of their mean surface energy.", "The records give the forms so found, but a film with no such start may have missed as much.", "In PBEsol, Quantum ESPRESSO's energies for each area differ from VASP's by 1.1% on average, in 82 of our bare films.", "On average over the 27 of our bare Al2O3 films that had both, one-shot HSE06 differs from self-consistent HSE06 by 0.2% in the energy for each area, +0.06 eV (+0.8%) in the ionisation energy and -0.01 eV (-0.2%) in the gap."], "doubts": ["Some of these results are doubtful; see the notes after them."], "thickness_at_the_crystal's_density_nm": 0.71, "r²SCAN+rVV10_phase": "Of the 48 bonds that its middle has as cut, it has broken 0, and it has made 0 new. As vectors they lie 0.14 Å from the crystal's. The coordination there is 5.6. So it keeps its phase. It is only metastable, as another film that was found lies 0.57 eV a cell (47 meV per cation) lower in r²SCAN+rVV10, at the same lattice. Of the 48 bonds that that one's middle has as cut, it has broken 6, and it has made 2 new. As vectors they lie 0.60 Å from the crystal's. The coordination there is 5.1. So it has left its phase, as it was cut. Of the compound's crystals that we calculated, each turned and strained to fit, the nearest to its middle is α (corundum, R-3c), with the atoms a root-mean-square 0.43 Å off, and the next is θ (C2/m), at 0.72 Å. That is no close fit.", "energies": {"about": "The film's energy over that of its crystal, for the area of its two faces, so it's their mean.", "surface_energy_J_per_m2": {"r²SCAN+rVV10": 2.491, "r²SCAN": 2.257, "PBEsol": 2.125, "LDA": 2.371, "one-shot HSE06": 2.093, "HSE06": 2.088, "spread_as_percent_of_the_main_value": 16}, "the_compound's_usual_phase": "α (corundum, R-3c)", "the_film's_energy_over_that_phase's_crystal_meV_per_cation": {"r²SCAN+rVV10": 921.3, "r²SCAN": 834.6, "PBEsol": 785.8, "LDA": 876.9, "one-shot HSE06": 774.0, "HSE06": 772.0}}, "r²SCAN+rVV10_stress": {"about": "The film's stress beyond its crystal's, as the mean of its two faces. It's positive where a face would shrink, and x is along the cell's first axis.", "surface_stress_N_per_m": {"xx": 0.32, "yy": 3.23, "xy": -1.47}}, "levels_eV": {"the_top's_vacuum_over_the_bottom's": {"r²SCAN+rVV10": 0.0, "r²SCAN": 0.0, "PBEsol": 0.0, "LDA": 0.0, "HSE06": 0.0}, "about_the_edges": "Against the vacuum beside each face. The film's own edges are its last filled and first empty levels, wherever in the film they lie. The crystal's edges are those of the bulk, placed by the mean potential at the middle layers' cations, so they leave out surface states and confinement.", "the_film's_own_edges": {"r²SCAN+rVV10": {"top": {"ionisation_energy": 7.23, "electron_affinity": 3.32}, "bottom": {"ionisation_energy": 7.23, "electron_affinity": 3.32}, "gap": 3.91}, "one-shot HSE06": {"top": {"ionisation_energy": 8.08, "electron_affinity": 3.14}, "bottom": {"ionisation_energy": 8.08, "electron_affinity": 3.14}, "gap": 4.94}, "HSE06": {"top": {"ionisation_energy": 8.0, "electron_affinity": 3.04}, "bottom": {"ionisation_energy": 8.0, "electron_affinity": 3.04}, "gap": 4.96}}, "the_crystal's_edges": {"r²SCAN+rVV10": {"top": {"ionisation_energy": 8.93, "electron_affinity": 1.74}, "bottom": {"ionisation_energy": 8.93, "electron_affinity": 1.74}, "gap": 7.19}, "one-shot HSE06": {"top": {"ionisation_energy": 9.74, "electron_affinity": 1.6}, "bottom": {"ionisation_energy": 9.74, "electron_affinity": 1.6}, "gap": 8.14}, "HSE06": {"top": {"ionisation_energy": 9.64, "electron_affinity": 1.47}, "bottom": {"ionisation_energy": 9.64, "electron_affinity": 1.47}, "gap": 8.17}}}, "r²SCAN+rVV10_structure": {"about": "Coordinations are Hoppe's effective ones, with their weighted bond lengths. An anion's charge is Bader's, with its hydrogens'. A face's anions are those down to 1.2 Å under its outer layer of cations.", "space_group_within_0.05_A": "P2/c", "its_cut_leaves_two_like_faces": true, "the_crystal": {"coordination": 5.8, "bond_A": 1.899, "bader_charge_e": 2.52, "anions": ["6 O on 4 cations at 1.91 Å, -1.68 e"]}, "layers_of_cations_from_the_top": {"coordination": [4.5, 5.6, 4.5], "bond_A": [1.851, 1.897, 1.851], "bader_charge_e": [2.5, 2.52, 2.5]}, "spacings_between_them_A": [2.363, 2.363], "their_changes_from_the_crystal's_percent": [-0.5, -0.5], "each_face's_anions_and_any_foreign_ones_inside": {"top": ["1 O on 2 cations at 1.72 Å, -1.62 e", "2 O on 3 cations at 1.84 Å, -1.65 e", "3 O on 4 cations at 1.97 Å, -1.68 e"], "bottom": ["1 O on 2 cations at 1.72 Å, -1.62 e", "2 O on 3 cations at 1.84 Å, -1.65 e", "3 O on 4 cations at 1.97 Å, -1.68 e"]}, "cell_A": [[5.118, 0.0, 0.0], [0.71, 6.946, 0.0], [0.0, 0.0, 20.6]], "fractional_positions": {"O": "0.5008 0.2522 0.6593; 0.1438 0.6018 0.6476; 0.8576 0.9025 0.6476; 0.1518 0.1018 0.5860; 0.8499 0.4024 0.5860; 0.5007 0.7521 0.5748; 0.0008 0.7521 0.5390; 0.3501 0.4057 0.5330; 0.6515 0.0985 0.5330; 0.3502 0.9057 0.4670; 0.6516 0.5986 0.4670; 0.0009 0.2521 0.4610; 0.5010 0.2522 0.4252; 0.1519 0.6018 0.4140; 0.8499 0.9025 0.4140; 0.1441 0.1018 0.3524; 0.8579 0.4025 0.3524; 0.5009 0.7520 0.3407", "Al": "0.2382 0.3652 0.6169; 0.7634 0.1392 0.6169; 0.1876 0.8453 0.6125; 0.8139 0.6590 0.6125; 0.2948 0.1485 0.5042; 0.7069 0.3557 0.5042; 0.2948 0.6486 0.4958; 0.7069 0.8557 0.4958; 0.1878 0.3453 0.3875; 0.8141 0.1590 0.3875; 0.7636 0.6391 0.3831; 0.2383 0.8651 0.3831"}}, "notes_on_the_results": {"doubts": ["Any faces with which it leaves its phase are passed over, so its faces needn't be those that it has at other thicknesses.", "No barrier towards the lower film was calculated, so this one may only rest on a shoulder on the way there."]}, "run_times": ["a crystal's r²SCAN+rVV10 relaxation in VASP, with steps from PET-MAD (10 atoms): 409 s on 8 vCPUs (AMD EPYC).", "a search of the faces with the learned potential PET-MAD, 2 runs (30 atoms): 136 to 141 s each on 16 vCPUs (AMD EPYC, Intel Xeon).", "a film's r²SCAN+rVV10 relaxation in VASP, with steps from PET-MAD, 2 runs (30 atoms): 232 to 524 s each on 16 vCPUs (AMD EPYC, Intel Xeon).", "relaxations with the learned potential PET-MAD, 2 runs (30 atoms): 45 to 47 s each on 8 vCPUs (AMD EPYC, Intel Xeon).", "a film's single points in VASP, in r²SCAN+rVV10, r²SCAN, PBEsol and the LDA, with Bader's charges by critic2 (30 atoms): 548 s on 16 vCPUs (AMD EPYC).", "a film's one-shot HSE06 single point in VASP, after one in r²SCAN+rVV10 (30 atoms): 315 s on 16 vCPUs (AMD EPYC).", "a film's HSE06 single point in VASP, after one in r²SCAN+rVV10 (30 atoms): 802 s on 32 vCPUs (AMD EPYC).", "a crystal's single points in VASP, in r²SCAN+rVV10, r²SCAN, PBEsol and the LDA, with Bader's charges by critic2, 2 runs (10 atoms): 185 to 260 s each on 8 vCPUs (AMD EPYC).", "a crystal's one-shot HSE06 single point in VASP, after one in r²SCAN+rVV10, 2 runs (10 atoms): 212 to 222 s each on 8 vCPUs (AMD EPYC).", "a crystal's HSE06 single point in VASP, after one in r²SCAN+rVV10, 2 runs (10 atoms): 780 to 1,786 s each on 32 vCPUs (AMD EPYC).", "a crystal's r²SCAN+rVV10 relaxation in VASP, with steps from PET-MAD (10 atoms): 394 s on 16 vCPUs (Intel Xeon)."]}